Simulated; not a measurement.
{"formula": "K5(AsO4)F2", "space_group": "Amm2", "property": "Bader charges", "method": {"name": "r²SCAN, with Bader's analysis of the density", "program": "our DFT code", "known_error": "In our tests on over 100 crystals, our DFT code's and VASP's mean charges of an element differed by 0.01 e in the median, and by about 0.3 e at most, in perchlorates, where our DFT code's match a calculation with all the electrons."}, "notes": ["A Bader charge is not an oxidation state: in a salt it's usually smaller, and in an alloy it also counts how the atoms share the space.", "Our own script averages the atoms' charges, and gives any maximum of the density on a bond between two like atoms of a non-metal or metalloid to those atoms.", "The remaining notes are on the crystal's structure and ground state.", "The gap in r²SCAN is typically 20 to 30% too narrow, by our tests."], "values": {"mean_charges_e": {"K": 0.86, "As": 2.75, "O": -1.33, "F": -0.87}, "mean_basin_volumes_Å3": {"K": 19.9, "As": 8.3, "O": 18.8, "F": 18.1}}, "structure": {"cell": {"a": 7.625, "b": 9.568, "c": 6.182}, "sites": [["K", "2a", 0, 0, 0], ["K", "8f", 0.2625, 0.1856, 0.4849], ["As", "2b", 0.5, 0, 0.9849], ["O", "4c", 0.3189, 0, 0.1456], ["O", "4e", 0.5, 0.1428, 0.821], ["F", "4d", 0, 0.2173, 0.7456]], "relaxed_in": "r²SCAN", "starting_structure": "a calculated one from the Alexandria database"}, "ground_state": {"method": "r²SCAN", "program": "our DFT code", "energy_above_hull_meV_per_atom": 33, "magnetic_order": "none"}, "notes_on_the_results": {"notes": ["The basins leave out 3% of the cell, where the density is under 0.001 electrons per bohr³."]}, "run_times": {"this_property": ["Our DFT code, r²SCAN single point with Bader charges (12 atoms, 160 k-points): 29 s on 4 vCPUs (Intel Xeon)."]}}